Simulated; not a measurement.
{"material": "amorphous Zr₀.₇La₀.₃O₁.₁₃N₀.₄₈ on 4H-SiC", "family": "amorphous insulators on GaN and silicon carbide", "design": {"channel": "4H-SiC", "host": "Zr", "guest": "La", "share": 0.3, "nitrogen": 0.3}, "what": "one periodic stack of amorphous Zr₀.₇La₀.₃O₁.₁₃N₀.₄₈ and 4H-SiC(0001), with two interfaces", "formula": "La11Zr26C120H24N21O49Si120", "method": "Quenched from the melt with the learned potential PET-MAD, and partly relaxed in r²SCAN with the channel's inner planes held. The barriers use this stack's line-up, HSE06 edges for the channel, and dielectric-dependent PBE0 edges for the vibrating glass. The channel is two mirrored halves, whose backs are capped with hydrogen and face each other across a gap.", "check_against_measurements": {"summary": "Barriers for holes were compared with 18 photoemission values from three groups, mostly of simple oxides on GaN. A change of insulator within one group's values was 0.63 eV off, against 1.03 eV for predicting no change, but among the metal oxides alone it was hardly better than predicting no change. Barriers for electrons failed the same check (1.6 eV off, no better than no change), and oxynitrides, the interface's own dipole and the other properties are unchecked.", "properties": {"barrier for holes": {"bar": "missed, with an error in a change of 0.63 eV, where 0.5 was allowed and predicting no change gives 1.03", "least_change_taken_as_resolved": "0.65 eV"}}, "failed": {"barrier for electrons": "an error in a change of 1.63 eV, against a bar of 0.50 and 1.60 for predicting no change"}}, "known_limit": "Against 12 measured cases on GaN and SiC, ten of this method's conduction edges were within about 0.8 eV, as often high as low. MgO's was about 3 eV too low, and that of an oxide of Al and Ti 1.5 eV too high. So a change in the barrier for electrons between insulators was no better than predicting none.", "caveats": ["By our own rule, a cell is partly crystallised if its cations' strongest Bragg peak is over half a perfect crystal's. Glassy ones have 0.15 to 0.4 of it, and some lie between.", "The hybrid's gaps of these glasses can miss those of real films by about 2 eV either way. Silica's is 9.9 eV against a measured 8.9 (Afanas'ev and Stesmans, 2000), and MgO's barriers on GaN are 2.3 eV for holes and 0.1 for electrons, against a measured 1.2 and 2.8 (Supardan and colleagues, 2019)."], "quench_ps": 13.8, "partly_crystallised": false, "strongest_bragg_peak_of_the_cations": 0.325, "barriers_ev": {"electrons": -0.838, "holes": 1.58}, "r2scan_gap_at_one_k_point_ev": 1.535, "largest_force_left_ev_angstrom": 0.306, "structure_from_learned_potential": {"lattice_angstrom": [[9.228, 5.328, 0.0], [-9.228, 5.328, 0.0], [0.0, 0.0, 45.609]], "sites_fractional": [["Si", 0.0009, 0.5021, 0.6019], ["Si", 0.1655, 0.8328, 0.601], ["Si", 0.9968, 0.9954, 0.6007], ["Si", 0.1691, 0.3333, 0.6004], ["Si", 0.3332, 0.665, 0.6032], ["Si", 0.3303, 0.1631, 0.6026], ["Si", 0.5094, 0.5056, 0.6024], ["Si", 0.6647, 0.8369, 0.5992], ["Si", 0.4959, 0.0003, 0.6009], ["Si", 0.6643, 0.3331, 0.6013], ["Si", 0.8353, 0.6677, 0.6002], ["Si", 0.8332, 0.1668, 0.6021], ["C", 0.1684, 0.6665, 0.5879], ["C", 0.331, 0.0001, 0.5867], ["C", 0.1651, 0.1644, 0.5876], ["C", 0.3374, 0.5014, 0.588], ["C", 0.4961, 0.8324, 0.5873], ["C", 0.4978, 0.3328, 0.5884], ["C", 0.6701, 0.6711, 0.5869], ["C", 0.8331, 0.0016, 0.5868], ["C", 0.6663, 0.1669, 0.5875], ["C", 0.8323, 0.4997, 0.5872], ["C", 0.9999, 0.8321, 0.5864], ["C", 0.0008, 0.334, 0.5879], ["Si", 0.1674, 0.6666, 0.5463], ["Si", 0.3329, 0.0003, 0.5458], ["Si", 0.1667, 0.1661, 0.546], ["Si", 0.3342, 0.5006, 0.5463], ["Si", 0.4984, 0.8327, 0.5458], ["Si", 0.4991, 0.3329, 0.5464], ["Si", 0.6671, 0.6672, 0.5456], ["Si", 0.8334, 0.0007, 0.5456], ["Si", 0.6667, 0.1668, 0.5461], ["Si", 0.8332, 0.4999, 0.5459], ["Si", 0.0, 0.833, 0.5455], ["Si", 0.9999, 0.3334, 0.5462], ["C", 0.1667, 0.5, 0.532], ["C", 0.3333, 0.8333, 0.532], ["C", 0.1667, 1.0, 0.532], ["C", 0.3333, 0.3333, 0.532], ["C", 0.5, 0.6667, 0.532], ["C", 0.5, 0.1667, 0.532], ["C", 0.6667, 0.5, 0.532], ["C", 0.8333, 0.8333, 0.532], ["C", 0.6667, 1.0, 0.532], ["C", 0.8333, 0.3333, 0.532], ["C", 0.0, 0.6667, 0.532], ["C", 0.0, 0.1667, 0.532], ["Si", 0.1667, 0.5, 0.4904], ["Si", 0.3333, 0.8333, 0.4904], ["Si", 0.1667, 1.0, 0.4904], ["Si", 0.3333, 0.3333, 0.4904], ["Si", 0.5, 0.6667, 0.4904], ["Si", 0.5, 0.1667, 0.4904], ["Si", 0.6667, 0.5, 0.4904], ["Si", 0.8333, 0.8333, 0.4904], ["Si", 0.6667, 1.0, 0.4904], ["Si", 0.8333, 0.3333, 0.4904], ["Si", 0.0, 0.6667, 0.4904], ["Si", 0.0, 0.1667, 0.4904], ["C", 0.1667, 0.6667, 0.4766], ["C", 0.3333, 0.0, 0.4766], ["C", 0.1667, 0.1667, 0.4766], ["C", 0.3333, 0.5, 0.4766], ["C", 0.5, 0.8333, 0.4766], ["C", 0.5, 0.3333, 0.4766], ["C", 0.6667, 0.6667, 0.4766], ["C", 0.8333, 0.0, 0.4766], ["C", 0.6667, 0.1667, 0.4766], ["C", 0.8333, 0.5, 0.4766], ["C", 0.0, 0.8333, 0.4766], ["C", 0.0, 0.3333, 0.4766], ["Si", 0.1667, 0.6667, 0.4352], ["Si", 0.3333, 0.0, 0.4352], ["Si", 0.1667, 0.1667, 0.4352], ["Si", 0.3333, 0.5, 0.4352], ["Si", 0.5, 0.8333, 0.4352], ["Si", 0.5, 0.3333, 0.4352], ["Si", 0.6667, 0.6667, 0.4352], ["Si", 0.8333, 0.0, 0.4352], ["Si", 0.6667, 0.1667, 0.4352], ["Si", 0.8333, 0.5, 0.4352], ["Si", 0.0, 0.8333, 0.4352], ["Si", 0.0, 0.3333, 0.4352], ["C", 1.0, 0.5, 0.4216], ["C", 0.1667, 0.8333, 0.4216], ["C", 0.0, 0.0, 0.4216], ["C", 0.1667, 0.3333, 0.4216], ["C", 0.3333, 0.6667, 0.4216], ["C", 0.3333, 0.1667, 0.4216], ["C", 0.5, 0.5, 0.4216], ["C", 0.6667, 0.8333, 0.4216], ["C", 0.5, 1.0, 0.4216], ["C", 0.6667, 0.3333, 0.4216], ["C", 0.8333, 0.6667, 0.4216], ["C", 0.8333, 0.1667, 0.4216], ["Si", 1.0, 0.5, 0.38], ["Si", 0.1667, 0.8333, 0.38], ["Si", 0.0, 0.0, 0.38], ["Si", 0.1667, 0.3333, 0.38], ["Si", 0.3333, 0.6667, 0.38], ["Si", 0.3333, 0.1667, 0.38], ["Si", 0.5, 0.5, 0.38], ["Si", 0.6667, 0.8333, 0.38], ["Si", 0.5, 1.0, 0.38], ["Si", 0.6667, 0.3333, 0.38], ["Si", 0.8333, 0.6667, 0.38], ["Si", 0.8333, 0.1667, 0.38], ["C", 0.1667, 0.6667, 0.3662], ["C", 0.3333, 0.0, 0.3662], ["C", 0.1667, 0.1667, 0.3662], ["C", 0.3333, 0.5, 0.3662], ["C", 0.5, 0.8333, 0.3662], ["C", 0.5, 0.3333, 0.3662], ["C", 0.6667, 0.6667, 0.3662], ["C", 0.8333, 0.0, 0.3662], ["C", 0.6667, 0.1667, 0.3662], ["C", 0.8333, 0.5, 0.3662], ["C", 0.0, 0.8333, 0.3662], ["C", 0.0, 0.3333, 0.3662], ["H", 0.1667, 0.6667, 0.3427], ["H", 0.3333, 0.0, 0.3427], ["H", 0.1667, 0.1667, 0.3427], ["H", 0.3333, 0.5, 0.3427], ["H", 0.5, 0.8333, 0.3427], ["H", 0.5, 0.3333, 0.3427], ["H", 0.6667, 0.6667, 0.3427], ["H", 0.8333, 0.0, 0.3427], ["H", 0.6667, 0.1667, 0.3427], ["H", 0.8333, 0.5, 0.3427], ["H", 0.0, 0.8333, 0.3427], ["H", 0.0, 0.3333, 0.3427], ["Si", 0.0043, 0.5074, 0.0018], ["Si", 0.17, 0.8395, 0.9989], ["Si", 0.9987, 0.0019, 0.9994], ["Si", 0.1647, 0.3372, 0.0022], ["Si", 0.3359, 0.6672, 0.0004], ["Si", 0.3331, 0.1736, 0.9989], ["Si", 0.5008, 0.503, 0.0009], ["Si", 0.6679, 0.8358, 0.0013], ["Si", 0.5024, 0.0041, 0.9992], ["Si", 0.6705, 0.3395, 0.9994], ["Si", 0.8306, 0.6707, 0.9976], ["Si", 0.8377, 0.1724, 0.9985], ["C", 0.1716, 0.6735, 0.014], ["C", 0.3369, 0.0066, 0.0127], ["C", 0.165, 0.1688, 0.0137], ["C", 0.3341, 0.501, 0.0147], ["C", 0.5012, 0.8373, 0.0135], ["C", 0.5017, 0.3367, 0.0135], ["C", 0.6666, 0.6691, 0.014], ["C", 0.8342, 0.004, 0.0134], ["C", 0.6692, 0.1702, 0.0127], ["C", 0.8351, 0.5066, 0.0131], ["C", 0.9995, 0.8349, 0.0126], ["C", 0.9991, 0.3368, 0.0147], ["Si", 0.1677, 0.6683, 0.0552], ["Si", 0.3342, 0.0013, 0.0546], ["Si", 0.1663, 0.1665, 0.0552], ["Si", 0.3335, 0.5001, 0.0557], ["Si", 0.5, 0.8343, 0.0552], ["Si", 0.5001, 0.3335, 0.055], ["Si", 0.667, 0.667, 0.0553], ["Si", 0.8337, 0.0009, 0.055], ["Si", 0.667, 0.1671, 0.0547], ["Si", 0.8335, 0.5016, 0.0548], ["Si", 0.9996, 0.8331, 0.0545], ["Si", 0.9992, 0.3333, 0.0556], ["C", 0.1667, 0.5, 0.0689], ["C", 0.3333, 0.8333, 0.0689], ["C", 0.1667, 1.0, 0.0689], ["C", 0.3333, 0.3333, 0.0689], ["C", 0.5, 0.6667, 0.0689], ["C", 0.5, 0.1667, 0.0689], ["C", 0.6667, 0.5, 0.0689], ["C", 0.8333, 0.8333, 0.0689], ["C", 0.6667, 1.0, 0.0689], ["C", 0.8333, 0.3333, 0.0689], ["C", 0.0, 0.6667, 0.0689], ["C", 0.0, 0.1667, 0.0689], ["Si", 0.1667, 0.5, 0.1104], ["Si", 0.3333, 0.8333, 0.1104], ["Si", 0.1667, 1.0, 0.1104], ["Si", 0.3333, 0.3333, 0.1104], ["Si", 0.5, 0.6667, 0.1104], ["Si", 0.5, 0.1667, 0.1104], ["Si", 0.6667, 0.5, 0.1104], ["Si", 0.8333, 0.8333, 0.1104], ["Si", 0.6667, 1.0, 0.1104], ["Si", 0.8333, 0.3333, 0.1104], ["Si", 0.0, 0.6667, 0.1104], ["Si", 0.0, 0.1667, 0.1104], ["C", 0.1667, 0.6667, 0.1242], ["C", 0.3333, 0.0, 0.1242], ["C", 0.1667, 0.1667, 0.1242], ["C", 0.3333, 0.5, 0.1242], ["C", 0.5, 0.8333, 0.1242], ["C", 0.5, 0.3333, 0.1242], ["C", 0.6667, 0.6667, 0.1242], ["C", 0.8333, 0.0, 0.1242], ["C", 0.6667, 0.1667, 0.1242], ["C", 0.8333, 0.5, 0.1242], ["C", 0.0, 0.8333, 0.1242], ["C", 0.0, 0.3333, 0.1242], ["Si", 0.1667, 0.6667, 0.1656], ["Si", 0.3333, 0.0, 0.1656], ["Si", 0.1667, 0.1667, 0.1656], ["Si", 0.3333, 0.5, 0.1656], ["Si", 0.5, 0.8333, 0.1656], ["Si", 0.5, 0.3333, 0.1656], ["Si", 0.6667, 0.6667, 0.1656], ["Si", 0.8333, 0.0, 0.1656], ["Si", 0.6667, 0.1667, 0.1656], ["Si", 0.8333, 0.5, 0.1656], ["Si", 0.0, 0.8333, 0.1656], ["Si", 0.0, 0.3333, 0.1656], ["C", 1.0, 0.5, 0.1793], ["C", 0.1667, 0.8333, 0.1793], ["C", 0.0, 0.0, 0.1793], ["C", 0.1667, 0.3333, 0.1793], ["C", 0.3333, 0.6667, 0.1793], ["C", 0.3333, 0.1667, 0.1793], ["C", 0.5, 0.5, 0.1793], ["C", 0.6667, 0.8333, 0.1793], ["C", 0.5, 1.0, 0.1793], ["C", 0.6667, 0.3333, 0.1793], ["C", 0.8333, 0.6667, 0.1793], ["C", 0.8333, 0.1667, 0.1793], ["Si", 1.0, 0.5, 0.2208], ["Si", 0.1667, 0.8333, 0.2208], ["Si", 0.0, 0.0, 0.2208], ["Si", 0.1667, 0.3333, 0.2208], ["Si", 0.3333, 0.6667, 0.2208], ["Si", 0.3333, 0.1667, 0.2208], ["Si", 0.5, 0.5, 0.2208], ["Si", 0.6667, 0.8333, 0.2208], ["Si", 0.5, 1.0, 0.2208], ["Si", 0.6667, 0.3333, 0.2208], ["Si", 0.8333, 0.6667, 0.2208], ["Si", 0.8333, 0.1667, 0.2208], ["C", 0.1667, 0.6667, 0.2346], ["C", 0.3333, 0.0, 0.2346], ["C", 0.1667, 0.1667, 0.2346], ["C", 0.3333, 0.5, 0.2346], ["C", 0.5, 0.8333, 0.2346], ["C", 0.5, 0.3333, 0.2346], ["C", 0.6667, 0.6667, 0.2346], ["C", 0.8333, 0.0, 0.2346], ["C", 0.6667, 0.1667, 0.2346], ["C", 0.8333, 0.5, 0.2346], ["C", 0.0, 0.8333, 0.2346], ["C", 0.0, 0.3333, 0.2346], ["H", 0.1667, 0.6667, 0.2581], ["H", 0.3333, 0.0, 0.2581], ["H", 0.1667, 0.1667, 0.2581], ["H", 0.3333, 0.5, 0.2581], ["H", 0.5, 0.8333, 0.2581], ["H", 0.5, 0.3333, 0.2581], ["H", 0.6667, 0.6667, 0.2581], ["H", 0.8333, 0.0, 0.2581], ["H", 0.6667, 0.1667, 0.2581], ["H", 0.8333, 0.5, 0.2581], ["H", 0.0, 0.8333, 0.2581], ["H", 0.0, 0.3333, 0.2581], ["O", 0.0205, 0.5126, 0.9663], ["Zr", 0.9992, 0.67, 0.6654], ["O", 0.4974, 0.5065, 0.9642], ["N", 0.0402, 0.5437, 0.909], ["O", 0.4542, 0.0191, 0.8676], ["O", 0.6907, 0.0533, 0.8442], ["O", 0.3435, 0.6581, 0.9651], ["Zr", 0.5775, 0.3919, 0.7839], ["La", 0.5714, 0.5309, 0.8607], ["O", 0.6666, 0.3353, 0.6375], ["Zr", 0.5421, 0.7219, 0.7932], ["Zr", 0.2238, 0.4189, 0.7927], ["Zr", 0.6632, 0.2205, 0.8633], ["O", 0.998, 0.0001, 0.9631], ["O", 0.6951, 0.9373, 0.7901], ["N", 0.1207, 0.8489, 0.76], ["O", 0.7739, 0.9373, 0.687], ["N", 0.5338, 0.6421, 0.6956], ["O", 0.7189, 0.1652, 0.7546], ["O", 0.8405, 0.6743, 0.637], ["O", 0.9985, 0.5892, 0.7878], ["La", 0.5273, 0.1599, 0.7227], ["O", 0.4701, 0.9349, 0.6976], ["Zr", 0.8767, 0.7171, 0.781], ["N", 0.3222, 0.1856, 0.9613], ["O", 0.5749, 0.7458, 0.8384], ["N", 0.8603, 0.7256, 0.6987], ["Zr", 0.1479, 0.9951, 0.9383], ["Zr", 0.6408, 0.9992, 0.6649], ["O", 0.0443, 0.6681, 0.8501], ["Zr", 0.8227, 0.3385, 0.6607], ["N", 0.76, 0.5952, 0.8159], ["Zr", 0.316, 0.9795, 0.663], ["N", 0.8483, 0.1766, 0.9602], ["N", 0.1288, 0.8673, 0.8972], ["O", 0.1815, 0.5125, 0.7574], ["N", 0.6205, 0.8351, 0.907], ["Zr", 0.0026, 0.3665, 0.938], ["Zr", 0.663, 0.589, 0.7252], ["La", 0.5599, 0.0579, 0.7972], ["La", 0.1389, 0.4854, 0.8652], ["N", 0.156, 0.8284, 0.6385], ["N", 0.4869, 0.9963, 0.6382], ["O", 0.4726, 0.5121, 0.9097], ["N", 0.2769, 0.0838, 0.7053], ["O", 0.2177, 0.0622, 0.8389], ["O", 0.6834, 0.1444, 0.9059], ["O", 0.3118, 0.6285, 0.8092], ["Zr", 0.2553, 0.2477, 0.7277], ["O", 0.4797, 0.3749, 0.7358], ["O", 0.9184, 0.482, 0.6964], ["Zr", 0.2057, 0.0228, 0.7916], ["O", 0.6732, 0.3449, 0.9639], ["O", 0.3223, 0.7419, 0.8731], ["O", 0.197, 0.2244, 0.7765], ["Zr", 0.2428, 0.8831, 0.857], ["O", 0.5147, 0.0037, 0.9615], ["La", 0.3452, 0.6928, 0.7136], ["Zr", 0.3138, 0.3622, 0.9366], ["O", 0.1537, 0.358, 0.9092], ["O", 0.9844, 0.983, 0.6362], ["O", 0.1804, 0.3335, 0.6366], ["O", 0.4279, 0.7963, 0.7618], ["Zr", 0.9587, 0.6597, 0.8916], ["N", 0.8299, 0.1658, 0.6404], ["O", 0.8699, 0.3865, 0.8615], ["Zr", 0.7107, 0.7281, 0.6642], ["O", 0.4279, 0.1624, 0.7747], ["N", 0.1812, 0.8567, 0.9615], ["N", 0.5374, 0.53, 0.6399], ["N", 0.9929, 0.5068, 0.6392], ["O", 0.005, 0.1408, 0.8645], ["Zr", 0.3588, 0.4934, 0.6608], ["O", 0.298, 0.3862, 0.848], ["O", 0.4588, 0.4949, 0.7939], ["O", 0.8043, 0.6726, 0.9619], ["La", 0.7744, 0.9714, 0.7374], ["N", 0.2917, 0.8962, 0.8101], ["Zr", 0.5464, 0.8703, 0.8691], ["La", 0.5265, 0.2212, 0.9288], ["O", 0.6609, 0.8475, 0.6355], ["O", 0.7607, 0.6455, 0.8987], ["La", 0.9028, 0.083, 0.8201], ["O", 0.7232, 0.182, 0.6942], ["Zr", 0.0805, 0.8943, 0.7188], ["Zr", 0.6497, 0.673, 0.9336], ["O", 0.0225, 0.0577, 0.726], ["O", 0.2777, 0.1865, 0.9083], ["La", 0.9136, 0.4105, 0.7432], ["O", 0.572, 0.3273, 0.8808], ["N", 0.6594, 0.2985, 0.8174], ["O", 0.6685, 0.836, 0.9647], ["O", 0.9797, 0.9255, 0.7992], ["La", 0.2671, 0.7437, 0.93], ["Zr", 0.2217, 0.7269, 0.7828], ["Zr", 0.681, 0.0067, 0.9381], ["O", 0.1687, 0.7846, 0.6958], ["La", 0.0252, 0.1456, 0.6695], ["O", 0.334, 0.6488, 0.6398], ["Zr", 0.8675, 0.4825, 0.8227], ["Zr", 0.2041, 0.1956, 0.8682], ["N", 0.2276, 0.3679, 0.6987], ["O", 0.1597, 0.3493, 0.9656], ["N", 0.7497, 0.4901, 0.7557], ["O", 0.3208, 0.145, 0.6386], ["O", 0.0331, 0.3496, 0.8132], ["N", 0.7002, 0.7276, 0.7595]]}, "structure_after_r2scan": {"lattice_angstrom": [[9.228, 5.328, 0.0], [-9.228, 5.328, 0.0], [0.0, 0.0, 45.609]], "sites_fractional": [["Si", 0.9995, 0.4994, 0.601], ["Si", 0.1641, 0.8303, 0.6003], ["Si", 0.9962, 0.9933, 0.6001], ["Si", 0.1669, 0.3299, 0.5998], ["Si", 0.3316, 0.6619, 0.6029], ["Si", 0.3295, 0.1612, 0.6019], ["Si", 0.5078, 0.5024, 0.602], ["Si", 0.6639, 0.8344, 0.5991], ["Si", 0.4958, 0.9982, 0.6006], ["Si", 0.664, 0.3315, 0.6007], ["Si", 0.8344, 0.6657, 0.5996], ["Si", 0.8321, 0.1641, 0.6016], ["C", 0.1677, 0.6644, 0.5876], ["C", 0.3307, 0.9981, 0.5866], ["C", 0.1644, 0.1623, 0.5872], ["C", 0.3356, 0.4985, 0.5879], ["C", 0.4954, 0.83, 0.5874], ["C", 0.4973, 0.3307, 0.5881], ["C", 0.669, 0.669, 0.5869], ["C", 0.8321, 0.9991, 0.5867], ["C", 0.6657, 0.1651, 0.5874], ["C", 0.8314, 0.498, 0.5868], ["C", 0.999, 0.8303, 0.5861], ["C", 0.9997, 0.3315, 0.5876], ["Si", 0.1673, 0.6662, 0.546], ["Si", 0.3328, 0.9998, 0.5456], ["Si", 0.1664, 0.1656, 0.5458], ["Si", 0.334, 0.5001, 0.5461], ["Si", 0.4983, 0.8323, 0.5458], ["Si", 0.499, 0.3326, 0.5462], ["Si", 0.6671, 0.6669, 0.5455], ["Si", 0.8332, 0.0003, 0.5455], ["Si", 0.6666, 0.1664, 0.5459], ["Si", 0.8331, 0.4996, 0.5456], ["Si", 0.9999, 0.8328, 0.5452], ["Si", 0.9996, 0.3328, 0.546], ["C", 0.1667, 0.5, 0.532], ["C", 0.3333, 0.8333, 0.532], ["C", 0.1667, 1.0, 0.532], ["C", 0.3333, 0.3333, 0.532], ["C", 0.5, 0.6667, 0.532], ["C", 0.5, 0.1667, 0.532], ["C", 0.6667, 0.5, 0.532], ["C", 0.8333, 0.8333, 0.532], ["C", 0.6667, 1.0, 0.532], ["C", 0.8333, 0.3333, 0.532], ["C", 0.0, 0.6667, 0.532], ["C", 0.0, 0.1667, 0.532], ["Si", 0.1667, 0.5, 0.4904], ["Si", 0.3333, 0.8333, 0.4904], ["Si", 0.1667, 1.0, 0.4904], ["Si", 0.3333, 0.3333, 0.4904], ["Si", 0.5, 0.6667, 0.4904], ["Si", 0.5, 0.1667, 0.4904], ["Si", 0.6667, 0.5, 0.4904], ["Si", 0.8333, 0.8333, 0.4904], ["Si", 0.6667, 1.0, 0.4904], ["Si", 0.8333, 0.3333, 0.4904], ["Si", 0.0, 0.6667, 0.4904], ["Si", 0.0, 0.1667, 0.4904], ["C", 0.1667, 0.6667, 0.4766], ["C", 0.3333, 0.0, 0.4766], ["C", 0.1667, 0.1667, 0.4766], ["C", 0.3333, 0.5, 0.4766], ["C", 0.5, 0.8333, 0.4766], ["C", 0.5, 0.3333, 0.4766], ["C", 0.6667, 0.6667, 0.4766], ["C", 0.8333, 0.0, 0.4766], ["C", 0.6667, 0.1667, 0.4766], ["C", 0.8333, 0.5, 0.4766], ["C", 0.0, 0.8333, 0.4766], ["C", 0.0, 0.3333, 0.4766], ["Si", 0.1667, 0.6667, 0.4352], ["Si", 0.3333, 0.0, 0.4352], ["Si", 0.1667, 0.1667, 0.4352], ["Si", 0.3333, 0.5, 0.4352], ["Si", 0.5, 0.8333, 0.4352], ["Si", 0.5, 0.3333, 0.4352], ["Si", 0.6667, 0.6667, 0.4352], ["Si", 0.8333, 0.0, 0.4352], ["Si", 0.6667, 0.1667, 0.4352], ["Si", 0.8333, 0.5, 0.4352], ["Si", 0.0, 0.8333, 0.4352], ["Si", 0.0, 0.3333, 0.4352], ["C", 1.0, 0.5, 0.4216], ["C", 0.1667, 0.8333, 0.4216], ["C", 0.0, 0.0, 0.4216], ["C", 0.1667, 0.3333, 0.4216], ["C", 0.3333, 0.6667, 0.4216], ["C", 0.3333, 0.1667, 0.4216], ["C", 0.5, 0.5, 0.4216], ["C", 0.6667, 0.8333, 0.4216], ["C", 0.5, 1.0, 0.4216], ["C", 0.6667, 0.3333, 0.4216], ["C", 0.8333, 0.6667, 0.4216], ["C", 0.8333, 0.1667, 0.4216], ["Si", 1.0, 0.5, 0.38], ["Si", 0.1667, 0.8333, 0.38], ["Si", 0.0, 0.0, 0.38], ["Si", 0.1667, 0.3333, 0.38], ["Si", 0.3333, 0.6667, 0.38], ["Si", 0.3333, 0.1667, 0.38], ["Si", 0.5, 0.5, 0.38], ["Si", 0.6667, 0.8333, 0.38], ["Si", 0.5, 1.0, 0.38], ["Si", 0.6667, 0.3333, 0.38], ["Si", 0.8333, 0.6667, 0.38], ["Si", 0.8333, 0.1667, 0.38], ["C", 0.1667, 0.6667, 0.3662], ["C", 0.3333, 0.0, 0.3662], ["C", 0.1667, 0.1667, 0.3662], ["C", 0.3333, 0.5, 0.3662], ["C", 0.5, 0.8333, 0.3662], ["C", 0.5, 0.3333, 0.3662], ["C", 0.6667, 0.6667, 0.3662], ["C", 0.8333, 0.0, 0.3662], ["C", 0.6667, 0.1667, 0.3662], ["C", 0.8333, 0.5, 0.3662], ["C", 0.0, 0.8333, 0.3662], ["C", 0.0, 0.3333, 0.3662], ["H", 0.1667, 0.6667, 0.3427], ["H", 0.3333, 0.0, 0.3427], ["H", 0.1667, 0.1667, 0.3427], ["H", 0.3333, 0.5, 0.3427], ["H", 0.5, 0.8333, 0.3427], ["H", 0.5, 0.3333, 0.3427], ["H", 0.6667, 0.6667, 0.3427], ["H", 0.8333, 0.0, 0.3427], ["H", 0.6667, 0.1667, 0.3427], ["H", 0.8333, 0.5, 0.3427], ["H", 0.0, 0.8333, 0.3427], ["H", 0.0, 0.3333, 0.3427], ["Si", 0.005, 0.5051, 0.0016], ["Si", 0.1697, 0.836, 0.9988], ["Si", 0.9995, 0.9995, 0.9994], ["Si", 0.1655, 0.3337, 0.0031], ["Si", 0.3362, 0.6652, 0.0007], ["Si", 0.3333, 0.1688, 0.9992], ["Si", 0.5002, 0.5012, 0.0019], ["Si", 0.6673, 0.8323, 0.0015], ["Si", 0.5016, 0.0006, 0.9993], ["Si", 0.6694, 0.3372, 0.9994], ["Si", 0.8318, 0.6684, 0.9986], ["Si", 0.8352, 0.1685, 0.9978], ["C", 0.171, 0.6707, 0.014], ["C", 0.3364, 0.0026, 0.0129], ["C", 0.1655, 0.1657, 0.014], ["C", 0.3335, 0.4992, 0.0152], ["C", 0.5015, 0.835, 0.0138], ["C", 0.5014, 0.3344, 0.0137], ["C", 0.6672, 0.6671, 0.0145], ["C", 0.8343, 0.0018, 0.013], ["C", 0.6684, 0.1681, 0.0124], ["C", 0.8356, 0.5036, 0.013], ["C", 0.0002, 0.8333, 0.0128], ["C", 0.9983, 0.3338, 0.0142], ["Si", 0.1676, 0.6679, 0.0552], ["Si", 0.3341, 0.0005, 0.0547], ["Si", 0.1664, 0.1658, 0.0553], ["Si", 0.3334, 0.4999, 0.056], ["Si", 0.5, 0.8338, 0.0552], ["Si", 0.5, 0.333, 0.0551], ["Si", 0.667, 0.6667, 0.0555], ["Si", 0.8338, 0.0008, 0.0548], ["Si", 0.667, 0.1667, 0.0545], ["Si", 0.8336, 0.501, 0.0548], ["Si", 0.9998, 0.8329, 0.0546], ["Si", 0.9986, 0.3326, 0.0555], ["C", 0.1667, 0.5, 0.0689], ["C", 0.3333, 0.8333, 0.0689], ["C", 0.1667, 1.0, 0.0689], ["C", 0.3333, 0.3333, 0.0689], ["C", 0.5, 0.6667, 0.0689], ["C", 0.5, 0.1667, 0.0689], ["C", 0.6667, 0.5, 0.0689], ["C", 0.8333, 0.8333, 0.0689], ["C", 0.6667, 1.0, 0.0689], ["C", 0.8333, 0.3333, 0.0689], ["C", 0.0, 0.6667, 0.0689], ["C", 0.0, 0.1667, 0.0689], ["Si", 0.1667, 0.5, 0.1104], ["Si", 0.3333, 0.8333, 0.1104], ["Si", 0.1667, 1.0, 0.1104], ["Si", 0.3333, 0.3333, 0.1104], ["Si", 0.5, 0.6667, 0.1104], ["Si", 0.5, 0.1667, 0.1104], ["Si", 0.6667, 0.5, 0.1104], ["Si", 0.8333, 0.8333, 0.1104], ["Si", 0.6667, 1.0, 0.1104], ["Si", 0.8333, 0.3333, 0.1104], ["Si", 0.0, 0.6667, 0.1104], ["Si", 0.0, 0.1667, 0.1104], ["C", 0.1667, 0.6667, 0.1242], ["C", 0.3333, 0.0, 0.1242], ["C", 0.1667, 0.1667, 0.1242], ["C", 0.3333, 0.5, 0.1242], ["C", 0.5, 0.8333, 0.1242], ["C", 0.5, 0.3333, 0.1242], ["C", 0.6667, 0.6667, 0.1242], ["C", 0.8333, 0.0, 0.1242], ["C", 0.6667, 0.1667, 0.1242], ["C", 0.8333, 0.5, 0.1242], ["C", 0.0, 0.8333, 0.1242], ["C", 0.0, 0.3333, 0.1242], ["Si", 0.1667, 0.6667, 0.1656], ["Si", 0.3333, 0.0, 0.1656], ["Si", 0.1667, 0.1667, 0.1656], ["Si", 0.3333, 0.5, 0.1656], ["Si", 0.5, 0.8333, 0.1656], ["Si", 0.5, 0.3333, 0.1656], ["Si", 0.6667, 0.6667, 0.1656], ["Si", 0.8333, 0.0, 0.1656], ["Si", 0.6667, 0.1667, 0.1656], ["Si", 0.8333, 0.5, 0.1656], ["Si", 0.0, 0.8333, 0.1656], ["Si", 0.0, 0.3333, 0.1656], ["C", 1.0, 0.5, 0.1793], ["C", 0.1667, 0.8333, 0.1793], ["C", 0.0, 0.0, 0.1793], ["C", 0.1667, 0.3333, 0.1793], ["C", 0.3333, 0.6667, 0.1793], ["C", 0.3333, 0.1667, 0.1793], ["C", 0.5, 0.5, 0.1793], ["C", 0.6667, 0.8333, 0.1793], ["C", 0.5, 1.0, 0.1793], ["C", 0.6667, 0.3333, 0.1793], ["C", 0.8333, 0.6667, 0.1793], ["C", 0.8333, 0.1667, 0.1793], ["Si", 1.0, 0.5, 0.2208], ["Si", 0.1667, 0.8333, 0.2208], ["Si", 0.0, 0.0, 0.2208], ["Si", 0.1667, 0.3333, 0.2208], ["Si", 0.3333, 0.6667, 0.2208], ["Si", 0.3333, 0.1667, 0.2208], ["Si", 0.5, 0.5, 0.2208], ["Si", 0.6667, 0.8333, 0.2208], ["Si", 0.5, 1.0, 0.2208], ["Si", 0.6667, 0.3333, 0.2208], ["Si", 0.8333, 0.6667, 0.2208], ["Si", 0.8333, 0.1667, 0.2208], ["C", 0.1667, 0.6667, 0.2346], ["C", 0.3333, 0.0, 0.2346], ["C", 0.1667, 0.1667, 0.2346], ["C", 0.3333, 0.5, 0.2346], ["C", 0.5, 0.8333, 0.2346], ["C", 0.5, 0.3333, 0.2346], ["C", 0.6667, 0.6667, 0.2346], ["C", 0.8333, 0.0, 0.2346], ["C", 0.6667, 0.1667, 0.2346], ["C", 0.8333, 0.5, 0.2346], ["C", 0.0, 0.8333, 0.2346], ["C", 0.0, 0.3333, 0.2346], ["H", 0.1667, 0.6667, 0.2581], ["H", 0.3333, 0.0, 0.2581], ["H", 0.1667, 0.1667, 0.2581], ["H", 0.3333, 0.5, 0.2581], ["H", 0.5, 0.8333, 0.2581], ["H", 0.5, 0.3333, 0.2581], ["H", 0.6667, 0.6667, 0.2581], ["H", 0.8333, 0.0, 0.2581], ["H", 0.6667, 0.1667, 0.2581], ["H", 0.8333, 0.5, 0.2581], ["H", 0.0, 0.8333, 0.2581], ["H", 0.0, 0.3333, 0.2581], ["O", 0.0243, 0.5105, 0.9658], ["Zr", 0.9982, 0.6617, 0.6638], ["O", 0.4962, 0.5054, 0.9656], ["N", 0.0322, 0.5148, 0.9076], ["O", 0.4613, 0.9967, 0.8524], ["O", 0.7217, 0.0585, 0.8479], ["O", 0.3459, 0.657, 0.9654], ["Zr", 0.5744, 0.3718, 0.7834], ["La", 0.5921, 0.5307, 0.8624], ["O", 0.6681, 0.334, 0.6369], ["Zr", 0.5428, 0.7053, 0.7934], ["Zr", 0.2229, 0.4031, 0.7906], ["Zr", 0.6405, 0.2026, 0.8606], ["O", 0.0007, 0.9969, 0.963], ["O", 0.6967, 0.9198, 0.7919], ["N", 0.113, 0.8269, 0.7581], ["O", 0.7701, 0.9297, 0.687], ["N", 0.5294, 0.6305, 0.6957], ["O", 0.7118, 0.1398, 0.7538], ["O", 0.8392, 0.6704, 0.6365], ["O", 0.9917, 0.5676, 0.7867], ["La", 0.5185, 0.1375, 0.7236], ["O", 0.4692, 0.9213, 0.6973], ["Zr", 0.8743, 0.6994, 0.7796], ["N", 0.3235, 0.1733, 0.9614], ["O", 0.5792, 0.7371, 0.8392], ["N", 0.8511, 0.709, 0.6984], ["Zr", 0.142, 0.9812, 0.9376], ["Zr", 0.6398, 0.9933, 0.6647], ["O", 0.0538, 0.6421, 0.8483], ["Zr", 0.8206, 0.3319, 0.6601], ["N", 0.7525, 0.5751, 0.8143], ["Zr", 0.3138, 0.9756, 0.6617], ["N", 0.8404, 0.17, 0.9586], ["N", 0.1358, 0.8475, 0.8953], ["O", 0.1721, 0.4906, 0.7564], ["N", 0.6285, 0.8168, 0.9074], ["Zr", 0.0117, 0.3608, 0.9394], ["Zr", 0.6557, 0.5732, 0.7244], ["La", 0.5537, 0.0299, 0.7981], ["La", 0.159, 0.4632, 0.8648], ["N", 0.1537, 0.8238, 0.6379], ["N", 0.4875, 0.9939, 0.6382], ["O", 0.5001, 0.4729, 0.9122], ["N", 0.2718, 0.0695, 0.7039], ["O", 0.2119, 0.0419, 0.8366], ["O", 0.6269, 0.0877, 0.9027], ["O", 0.3119, 0.611, 0.8081], ["Zr", 0.251, 0.2327, 0.7266], ["O", 0.4744, 0.3548, 0.7342], ["O", 0.9264, 0.4732, 0.6958], ["Zr", 0.2007, 0.0017, 0.7902], ["O", 0.6707, 0.342, 0.9637], ["O", 0.3343, 0.7383, 0.875], ["O", 0.1962, 0.208, 0.7751], ["Zr", 0.2411, 0.8545, 0.8548], ["O", 0.513, 0.9984, 0.9618], ["La", 0.339, 0.6785, 0.7125], ["Zr", 0.321, 0.3544, 0.9384], ["O", 0.1858, 0.3868, 0.9124], ["O", 0.9843, 0.9789, 0.6357], ["O", 0.1759, 0.3263, 0.6361], ["O", 0.4283, 0.7783, 0.7616], ["Zr", 0.9563, 0.6316, 0.8894], ["N", 0.8279, 0.1603, 0.6403], ["O", 0.8075, 0.4139, 0.8665], ["Zr", 0.7058, 0.7181, 0.6637], ["O", 0.4274, 0.1432, 0.775], ["N", 0.179, 0.8489, 0.9612], ["N", 0.5341, 0.524, 0.6396], ["N", 0.9907, 0.5008, 0.6385], ["O", 0.0666, 0.1834, 0.8646], ["Zr", 0.3523, 0.4815, 0.6597], ["O", 0.3397, 0.4005, 0.8506], ["O", 0.4548, 0.4764, 0.791], ["O", 0.8109, 0.6704, 0.9629], ["La", 0.7696, 0.9534, 0.7381], ["N", 0.2785, 0.871, 0.8073], ["Zr", 0.5602, 0.8678, 0.8701], ["La", 0.5243, 0.2134, 0.9295], ["O", 0.6596, 0.8423, 0.6356], ["O", 0.7763, 0.6435, 0.8998], ["La", 0.9207, 0.0684, 0.8256], ["O", 0.716, 0.1796, 0.6937], ["Zr", 0.0749, 0.8777, 0.7173], ["Zr", 0.6579, 0.6605, 0.9348], ["O", 0.0196, 0.0427, 0.7253], ["O", 0.2668, 0.1717, 0.9097], ["La", 0.9022, 0.3873, 0.7414], ["O", 0.4958, 0.2641, 0.872], ["N", 0.6681, 0.2773, 0.8154], ["O", 0.6669, 0.8284, 0.965], ["O", 0.9758, 0.9035, 0.7984], ["La", 0.2549, 0.7239, 0.9299], ["Zr", 0.2136, 0.7042, 0.7809], ["Zr", 0.6734, 0.9896, 0.9383], ["O", 0.1665, 0.774, 0.6946], ["La", 0.0207, 0.1357, 0.6693], ["O", 0.3307, 0.6419, 0.6396], ["Zr", 0.8622, 0.4705, 0.8229], ["Zr", 0.2615, 0.1991, 0.8664], ["N", 0.2248, 0.3558, 0.6977], ["O", 0.162, 0.3389, 0.9668], ["N", 0.7408, 0.4699, 0.7545], ["O", 0.3198, 0.1422, 0.638], ["O", 0.0431, 0.331, 0.8151], ["N", 0.6991, 0.7118, 0.7592]]}, "definitions": "The barrier for holes is the channel's valence edge less the insulator's, and that for electrons is the insulator's conduction edge less the channel's. By our own rule, the glass's valence edge passes over one filled level for every 20 anions, which in oxides usually puts it 0.2 to 0.7 eV under the highest, and with nitrogen can put it further. Its conduction edge passes over up to as many empty levels that are spread over fewer than ten atoms.", "run_times": ["r²SCAN and HSE06 on the channel's crystal (8 atoms): 8 s on 16 vCPUs (Intel Xeon).", "melt, quench and vibrations of the glass with PET-MAD, 6 runs (97 atoms): 1,765 to 2,330 s each on 4 vCPUs (AMD EPYC).", "r²SCAN relaxation of the glass in the DFT code, 6 runs (97 atoms): 179 to 598 s each on 16 vCPUs (AMD EPYC).", "levels of the glass in the DFT code, once with HSE06 and twice with dielectric-dependent PBE0, 6 runs (97 atoms): 242 to 508 s each on 16 vCPUs (AMD EPYC, Intel Xeon).", "melt and quench of the insulator on the channel with PET-MAD, 10 runs (275 atoms): 954 to 1,276 s each on 16 vCPUs (AMD EPYC).", "r²SCAN relaxation of the stack in the DFT code, 10 runs (371 atoms): 289 to 751 s each on 16 vCPUs (Intel Xeon)."]}